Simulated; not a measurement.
{"formula": "BaNiO3", "space_group": "P6_3/mmc", "property": "Seebeck coefficient against doping and temperature", "of": {"carriers": "electrons"}, "method": {"name": "Boltzmann equation at a constant relaxation time, on r²SCAN+U's bands with spin–orbit coupling", "program": "The DFT code and BoltzTraP2 26.3.1"}, "notes": ["Each mass is that of one parabolic band with as many electrons and the same conductivity or Seebeck coefficient.", "The values without an axis are for grains of all orientations side by side.", "While one sign of carrier conducts, the coefficient depends on how the relaxation time changes with energy, and not on its length. The second set of values has scattering in proportion to the density of states, which in doped crystals missed measurements by more, nearly always falling short, and sometimes had the wrong sign.", "Doping only moves the Fermi level in the static crystal's bands, which is crude at 10²¹ per cm³. Phonon drag and polarons are left out, and whether the crystal can be so doped or so heated isn't calculated.", "The remaining notes are on the crystal's structure and ground state.", "In a compound of low-spin Fe, Co or Ni without moments, the gap in r²SCAN+U can be too wide as well as too narrow."], "caution": "Some of these results are doubtful; see the notes after them.", "values": {"net_doping_per_cm3": [1e+18, 1e+19, 1e+20, 1e+21], "seebeck_coefficient_microvolt_per_K": {"300 K": [-731, -532, -337, -157], "600 K": [-820, -622, -424, -230], "900 K": [-865, -667, -469, -272]}, "seebeck_coefficient_with_scattering_by_density_of_states_microvolt_per_K": {"300 K": [-657, -459, -264, -90], "600 K": [-757, -559, -361, -170], "900 K": [-817, -619, -421, -226]}, "seebeck_coefficient_by_axis_microvolt_per_K": {"a": {"300 K": [-723, -525, -329, -146], "600 K": [-812, -614, -416, -222], "900 K": [-860, -662, -464, -268]}, "c": {"300 K": [-736, -538, -343, -164], "600 K": [-825, -626, -428, -234], "900 K": [-868, -670, -472, -275]}}, "conductivity_over_relaxation_time_1e18_per_ohm_m_s": {"300 K": [0.013, 0.13, 1.3, 11], "600 K": [0.0081, 0.081, 0.8, 7.4], "900 K": [0.0055, 0.055, 0.55, 5.2]}, "conductivity_over_relaxation_time_by_axis_1e18_per_ohm_m_s": {"a": {"300 K": [0.0084, 0.084, 0.83, 7.0], "600 K": [0.0049, 0.049, 0.48, 4.4], "900 K": [0.0032, 0.032, 0.32, 3.0]}, "c": {"300 K": [0.023, 0.23, 2.2, 20], "600 K": [0.015, 0.15, 1.5, 14], "900 K": [0.01, 0.1, 1.0, 9.6]}}, "undoped_seebeck_coefficient_microvolt_per_K": {"900 K": 40}, "undoped_seebeck_coefficient_with_scattering_by_density_of_states_microvolt_per_K": {"900 K": null}, "undoped_seebeck_coefficient_by_axis_microvolt_per_K": {"a": {"900 K": 478}, "c": {"900 K": -605}}, "undoped_conductivity_over_relaxation_time_1e18_per_ohm_m_s": {"900 K": 0.00012}, "undoped_conductivity_over_relaxation_time_by_axis_1e18_per_ohm_m_s": {"a": {"900 K": 0.00011}, "c": {"900 K": 0.00015}}, "undoped_carriers_of_each_sign_per_cm3": {"900 K": 1.1e+16}, "fermi_level_above_the_conduction_band_bottom_eV": {"300 K": [-0.16, -0.1, -0.04, 0.04], "600 K": [-0.38, -0.26, -0.15, -0.02], "900 K": [-0.64, -0.46, -0.28, -0.09]}, "conductivity_mass_in_electron_masses": {"300 K": [2.1, 2.1, 2.2, 2.5], "600 K": [3.5, 3.5, 3.5, 3.8], "900 K": [5.1, 5.1, 5.1, 5.4]}, "seebeck_mass_in_electron_masses": {"300 K": [6.3, 6.3, 6.3, 6.5], "600 K": [6.3, 6.3, 6.3, 6.2], "900 K": [5.9, 5.9, 5.9, 5.8]}, "highest_power_factor_over_relaxation_time_1e10_W_per_m_K2_s": {"300 K": 28, "600 K": 39, "900 K": 39}, "doping_at_that_power_factor_per_cm3": {"300 K": 9e+20, "600 K": 1e+21, "900 K": 1e+21}, "seebeck_coefficient_at_that_power_factor_microvolt_per_K": {"300 K": -162, "600 K": -230, "900 K": -272}, "gap_of_these_bands_eV": 1.94}, "structure": {"cell": {"a": 5.65, "c": 4.779}, "sites": [["Ba", "2c", "1/3", "2/3", 0.25], ["Ni", "2a", 0, 0, 0], ["O", "6h", 0.8532, 0.7064, 0.25]], "relaxed_in": "r²SCAN+U (U = 2.4 eV on Ni)", "starting_structure": "a measured one from the Crystallography Open Database"}, "ground_state": {"method": "r²SCAN+U", "program": "dft", "energy_above_hull_meV_per_atom": 0, "magnetic_order": "none"}, "notes_on_the_results": {"notes": ["The bands have a gap of 1.94 eV, against a gap of 1.95 eV without spin–orbit coupling.", "Within 0.3 eV of their bottom, the conduction bands have minima at a point near k = (0.5, 0, 0.36) (6 valleys), at Γ (one valley, 0.03 eV higher), at Γ (one valley, 0.07 eV higher), at a point near k = (0.33, 0.33, 0.26) (4 valleys, 0.16 eV higher) and further off at other points. Here k is in the reciprocal axes of the conventional cell. Valleys with a barrier of under 15 meV between them count as one. Where two bands cross, the interpolation can make the crossing look like a valley.", "The sums count the calculated bands' states within 1.2 eV of the band edges, with BoltzTraP2's limit on the Fermi function's argument (fd._FD_XMAX) set to 60. For the second set, our script finds the mean squared velocity at each energy in bins of 0.005 meV, on up to eight randomly shifted k-meshes.", "BoltzTraP2 interpolated the bands from 100 k-points that symmetry leaves distinct, and misses further points near the edges by about 2 meV. As a check, the sums were repeated with those further points in the interpolation, with other random shifts. That changes the given tables of Seebeck coefficients and conductivities by 6% or less, with a coefficient's size taken as at least 86 μV/K and at most 500. Any that it changes by over 10%, or doesn't give, is null, as is an axis's coefficient wherever its conductivity is. So is any mass or power factor that rests on one, or itself changes by over 10%, or whose best doping isn't settled.", "The undoped values hang on the gap, and the coefficient above all on the assumption that electrons and holes have the same relaxation time. At 900 K they hold only for a perfect crystal, since a real one's defects can outnumber so few carriers. At 300 and 600 K so few carriers cross the gap that they aren't given.", "The highest power factor is sought among the dopings of 10¹⁷ to 10²¹ per cm³ that give the coefficient the carriers' own sign, and leave the Fermi level within 0.5 eV of the gap. At 600 and 900 K it is still rising at one of those limits."], "on_the_method": {"known_error": "In our only tests with gaps over 1 eV in r²SCAN, on three oxides and TiCoSb, whose gaps reach 2.2 eV, it fell short of all 14 measured coefficients, typically by a third."}}, "run_times": {"this_property": ["r²SCAN+U+SOC single point with band energies, 2 runs (10 atoms, 80 k-points): 19 s (bands at 40 k-points) and 32 s (bands at 80 k-points) on 16 vCPUs (AMD EPYC).", "r²SCAN+U+SOC single point with band energies (10 atoms, 80 k-points, bands at 12 k-points): 39 s on 4 vCPUs (AMD EPYC).", "BoltzTraP2, band interpolation and Boltzmann transport, 2 runs (10 atoms, 12 bands): 19 s (132 irreducible k-points) and 24 s (100 irreducible k-points) on 4 vCPUs (AMD EPYC).", "BoltzTraP2, band interpolation and search for valleys (10 atoms, 12 bands, 100 irreducible k-points): 4 s on 4 vCPUs (AMD EPYC).", "Together these used 19 vCPU-minutes."]}}